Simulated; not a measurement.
{"formula": "SnWF6", "space_group": "C2/c", "property": "relaxed structure and formation energy", "method": {"name": "r²SCAN+U (U = 3 eV on W)", "program": "dft", "known_error": "On oxides and halides with a U in our tests, it missed measured formation enthalpies by 0.03 eV per atom and volumes by 1% on average. Its competing phases and elements may have used any of our builds. Put on one zero, their energies agreed within 0.13 meV per atom in nine of ten, but about one magnetic run in fifty ended in another state."}, "notes": ["The values with spin–orbit coupling rest on a further run, with no atom moved and the spins started along c. All the others leave it out.", "The hull is built from a list of measured and predicted phases of these elements, in the same method. Most of those were relaxed by a learned potential and then loosely by DFT, which in a few left the potential's cell as it was.", "The energies of the metals with a U, and of O₂, F₂ and Cl₂, each have a shift that is fitted to measured formation enthalpies.", "In our tests on fluorides of Cr and Co, the method favoured the metal's higher valence by about 0.2 eV per metal atom, which bears on the energy above the hull.", "A label such as F1 counts that element's sites, in the structure's order.", "The formation energy is relative to grey Sn, W's fitted energy and F₂'s fitted energy.", "Our list of phases has no other structure of this formula, so none was compared.", "The formation energy isn't corrected for spin–orbit coupling.", "The gap in r²SCAN+U may be too narrow, but a U on Mo or W can also open a gap in a crystal that is really a metal.", "The magnetic orders were compared without spin–orbit coupling, which is strong on W, and can change which is lowest.", "r²SCAN+U can choose the wrong magnetic order, or give one to a crystal that really has none."], "caution": "Some of these results are doubtful; see the notes after them.", "values": {"formation_energy_eV_per_atom": -2.586, "energy_above_hull_meV_per_atom": 0, "band_gap_eV": 2.21, "gap_is_direct": true, "least_direct_gap_eV": 2.21, "density_g_per_cm3": 5.5, "volume_Å3_per_atom": 15.71, "magnetic_order": "ferromagnetic", "kind_of_order_is_decided_in_this_method": false, "net_moment_μB_per_formula_unit": 2.0, "band_gap_with_spin_orbit_eV": 2.21, "dimensions_of_bonding": 3, "is_polar": false, "nearest_neighbours_Å": {"W–F": 1.93, "Sn–F": 2.15}, "neighbours": {"Sn": "6 F (2 at 2.15, 2 at 2.36 and 2 at 2.75 Å)", "W": "6 F (2 at 1.93, 2 at 1.97 and 2 at 2.05 Å) [WF₆ octahedron, angles 87 to 93°]", "F1": "1 W at 2.05 Å and 1 Sn at 2.15 Å (W–F–Sn 147°)", "F2": "1 W at 1.93 Å and 1 Sn at 2.75 Å (W–F–Sn 118°)", "F3": "1 W at 1.97 Å and 1 Sn at 2.36 Å (W–F–Sn 132°)"}, "shortest_distances_of_other_pairs_Å": {"Sn–W": 3.96}, "lowest_mixture_of_other_formulas": [{"formula": "Sn3F8", "space_group": "P2_1/c", "share_of_atoms": 0.458, "formation_energy_eV_per_atom": -2.589, "structure_is_from": "the Materials Project"}, {"formula": "WF3", "space_group": "R-3c", "share_of_atoms": 0.444, "formation_energy_eV_per_atom": -2.493, "structure_is_from": "our own calculations"}, {"formula": "WF6", "space_group": "Pnma", "share_of_atoms": 0.097, "formation_energy_eV_per_atom": -2.807, "structure_is_from": "the Materials Project"}], "energy_above_that_mixture_meV_per_atom": -19}, "structure": {"cell": {"a": 10.221, "b": 5.036, "c": 10.02, "beta": 102.92}, "sites": [["Sn", "4e", 0, 0.2476, 0.25], ["W", "4c", 0.25, 0.25, 0], ["F", "8f", 0.0831, 0.0836, 0.8761], ["F", "8f", 0.1438, 0.4317, 0.498], ["F", "8f", 0.1859, 0.1243, 0.1603]], "relaxed_in": "r²SCAN+U (U = 3 eV on W)", "before_relaxation": {"source": "a calculated one from the Alexandria database", "space_group": "C2/c", "cell": {"a": 10.655, "b": 5.456, "c": 10.284, "beta": 105.19}, "sites": [["Sn", "4e", 0, 0.2411, 0.25], ["W", "4c", 0.25, 0.25, 0], ["F", "8f", 0.089, 0.0749, 0.8764], ["F", "8f", 0.1447, 0.4455, 0.4731], ["F", "8f", 0.1832, 0.1659, 0.1598]]}}, "notes_on_the_results": {"notes": ["DFT reaches this structure both by itself and after a learned potential has taken the relaxation's first steps. No distortion of lower symmetry was looked for, except any that an order of spins or orbitals brings, so the crystal may be unstable against one.", "Another state ties with parallel spins, which are shown by convention.", "The lowest orders that were compared lie within 1 meV per magnetic atom of each other, so in this method the crystal would order only below about 10 K, if at all, unless other pairs of spins couple more strongly.", "Through its 6 F, Sn shares corners with 6 W. Through its 6 F, W shares corners with 6 Sn.", "The magnetic order is undecided, since the lowest states are too close to rank with confidence.", "The gap depends on the order: in r²SCAN+U and on the same k-points, another state, with opposed spins and no net moment, has a gap that is 0.14 eV wider.", "Occupations of the d shells' natural orbitals, out of 1 for each spin, with U = 3 eV on W: W, majority 0.98 × 2, 0.29, 0.25, 0.20 and minority 0.27, 0.23, 0.17, 0.13, 0.12.", "The electrons with a U may settle in several states, and this is the lowest that a search found in this cell.", "The band gap is direct, at a point near k = (0, 0.47, 0). Both edges of the gap belong to the majority spin. The conduction bands are as low at the zone-boundary point k = (0.5, 0.5, −0.5), to within 0.01 eV. Here k is in the reciprocal axes of the conventional cell."]}, "run_times": {"relaxation_and_ground_state": ["The learned potential PET-MAD, first guess at the structure, which DFT may not use (16 atoms): 13 s on 4 vCPUs (AMD EPYC).", "r²SCAN+U single point, 14 runs: from 8 s (16 atoms, 24 k-points, light settings) to 26 s (32 atoms, 12 k-points, spin-polarised, light settings) on 4 vCPUs (AMD EPYC), summing to 3.8 min.", "r²SCAN+U single point, 16 runs: from 8 s (16 atoms, 72 k-points, spin-polarised, light settings) to 50 s (64 atoms, 48 k-points, spin-polarised) on 16 vCPUs (AMD EPYC), summing to 5.0 min.", "r²SCAN+U search for the lowest filling of the orbitals, 3 runs (16 atoms, 15 k-points, spin-polarised, light settings): 13 s to 2.6 min each on 4 vCPUs (AMD EPYC), summing to 4.2 min.", "r²SCAN+U relaxation, 6 runs: from 10 s (16 atoms, 24 k-points, spin-polarised, 2 steps) to 59 s (32 atoms, 24 k-points, spin-polarised, 14 steps) on 16 vCPUs (AMD EPYC), summing to 2.5 min.", "r²SCAN+U single point with band energies, 3 runs (16 atoms, 192 k-points, spin-polarised): from 21 s (bands at 49 k-points) to 30 s (bands at 98 k-points) on 16 vCPUs (AMD EPYC), summing to 74 s.", "r²SCAN+U single point with band energies (16 atoms, 24 k-points, bands at 16 k-points, spin-polarised): 16 s on 4 vCPUs (AMD EPYC).", "r²SCAN+U+SOC single point with band energies (16 atoms, 24 k-points, bands at 16 k-points): 24 s on 16 vCPUs (AMD EPYC).", "Together these used 3.0 vCPU-hours."]}}